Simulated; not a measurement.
{"layers_of": "N(CH3)2", "formula": "C2H6N", "series": "Only the coverage changes.", "face": "CoSi(100)", "about": "Part of a network of reactions for the thermal atomic layer deposition of CoSi on itself. The slab was cut from the crystal at rev-vdW-DF2's lattice (a = 4.419 Å), and is 7.5 Å thick, with its lowest 50% of atoms held and Co and Si outermost. In rev-vdW-DF2 it had the lowest surface energy, by only 1 to 3%, of 29 endings of 6 low-index faces that aren't polar, each in its smallest cell, at chemical potentials midway between those of the film's equilibria with its two neighbouring solids. In rev-vdW-DF2's tests of this slab with Cl, CO and an adatom, a finer k-mesh than the energies' moved an energy of adsorption by up to 0.008 eV (0.5%), a wider cell (where the site was the same) by 0.005 eV (0.3%), and more held layers by 0.01 eV (0.7%), where the percentages are of those energies' mean size. The clean slab has no moment in rev-vdW-DF2, but r²SCAN+rVV10 has a magnetic state that is 20 meV an atom lower, which isn't used.", "method": "Plane-wave PAW DFT in our DFT code. rev-vdW-DF2 made the structures and vibrations, from starts that learned potentials proposed, and r²SCAN+rVV10, optB88-vdW and RPBE are single points on those structures. optB88-vdW is close kin to rev-vdW-DF2, so their agreement shows little. RPBE has no dispersion, so it binds large fragments too weakly, to the slab and to each other. A star marks what is adsorbed. Energies are electronic, with no zero-point energy unless they say so. PET-MAD ran with D3 dispersion. The slab is Co48Si48, with its lowest 48 atoms held, in a cell of 1.17 nm² by 25 Å, with a dipole correction. Its k-mesh is 2×2 shifted for structures and 3×3 for energies, which are extrapolated from a Gaussian smearing of 0.2 eV. Each energy had a search for lower electronic states. rev-vdW-DF2's also tested for a magnet, and the other methods have spin only where it found one. Each layer is the lowest that was found with every copy whole and touching the slab, and with no atom of the slab over about 1.8 Å from its site. It has to repeat with the cell, so an order that doesn't fit is missed. Copies may not come within bonding distance, of about 1.25 single bonds, except by metal, Si or B atoms, or as bare P. Nothing here tests a layer against breaking up, or against a compound of the film.", "known_errors": ["Against 9 binding energies of H, O and small molecules on Ru, Rh and Ir, derived from measurements, the mean absolute error was 0.33 eV (29% of the mean size) in rev-vdW-DF2, 0.49 (43%) in r²SCAN+rVV10, 0.33 (29%) in optB88-vdW and 0.29 (25%) in RPBE. In rev-vdW-DF2, all of them were too strong. RPBE's error is mostly that of NH₃ and two alkanes, which it binds too weakly or not at all. In rev-vdW-DF2, 7 differences between them of over 0.2 eV (0.61 on average) were 25% off, and 100% had the right sign. So rev-vdW-DF2 missed our pass mark (0.2 eV and 25%, with differences under 50% off and 85% right in sign). Trends between faces are barely tested. No measured case had a halogen, a precursor or a large ligand, or was on Mo or a compound.", "Against the 7 densest layers seen in vacuum on Ru and Rh, the mean absolute error was 0.10 of a layer (17% of the mean size) in rev-vdW-DF2, 0.14 (23%) in r²SCAN+rVV10, 0.10 (17%) in optB88-vdW and 0.08 (14%) in RPBE. Ours end where one more molecule binds by under 30 kT, partly at assumed temperatures, and Cl's and Br's were 56% and 31% too dense in rev-vdW-DF2, though slow sticking may limit the measured ones. Against 2 measured falls of binding with coverage on Ru, the mean absolute error was 0.18 eV (41% of the mean size) in rev-vdW-DF2, 0.15 (34%) in r²SCAN+rVV10, 0.18 (40%) in optB88-vdW and 0.07 (16%) in RPBE. So rev-vdW-DF2 met our pass mark (20% in the layers, and 0.2 eV and 50% in the falls). No measured case was of a large ligand, or on Mo or a compound.", "For 42 random fragments and faces, a search twice as long from another seed differed by 0.010 eV a copy on average over 216 counts (4% of their mean change with coverage), and 0.24 at worst, where no atom of the slab had moved by over 0.8 Å. Where one had, it was 0.037 eV a copy on average over 69 counts (11% of their mean change with coverage), and 0.23 at worst.", "In 54 random cases with no spin in the narrower cells, VASP's r²SCAN+rVV10 gave the changes in a copy's mean energy with coverage within 0.011 eV of this program's on average (2.4% of their mean size), and 0.05 eV at worst."], "search": "At each count the learned potential PET-MAD began 64 to 96 relaxations, of ordered and random arrangements and of changes to the lowest. Another learned potential also ranked the lowest, with short anneals. DFT relaxed up to 4 of each count, and a lower one may exist.", "reaction": "2 CH4(g) + NH3(g) → N(CH3)2* + 2.5 H2(g)", "how_to_read": "A further copy's energy is the mean for those added since the row before. Structures have z from the clean slab's highest atom, and leave out H. Distances between copies leave out H.", "clean_face_in_rev-vdW-DF2": {"sides_Å": [[12.5, 0.0], [-3.12, 9.37]], "repeats_of_its_smallest_cell": 6, "work_function_eV": 4.79, "highest_atoms_Å": "Si 7.82 3.70 -2.17; Si 10.94 0.57 -2.17; Si 1.57 3.70 -2.17; Si 4.69 0.57 -2.17; Si 4.69 6.82 -2.17; Si -1.56 6.82 -2.17; Co 5.61 4.66 -2.16; Co 8.74 1.54 -2.16; Co -0.64 4.66 -2.16; Co 2.48 1.54 -2.16; Co 2.48 7.79 -2.16; Co 8.73 7.79 -2.16; Co 4.73 2.49 -0.87; Co 4.74 8.74 -0.87; Co 10.98 2.49 -0.86; Co -1.52 8.74 -0.87; Co 1.61 5.62 -0.87; Co 7.86 5.61 -0.87; Si 6.86 1.55 -0.64; Si 6.86 7.79 -0.64; Si 0.61 1.55 -0.64; Si 0.61 7.80 -0.64; Si 3.73 4.67 -0.64; Si 9.98 4.67 -0.64; Si 6.35 4.07 0.00; Si 9.47 0.95 0.00; Si 0.10 4.08 0.00; Si 3.22 0.95 0.00; Si 3.22 7.20 0.00; Si 9.47 7.20 0.00; Co 8.46 3.07 -0.07; Co 8.46 9.32 -0.07; Co 2.21 3.08 -0.07; Co 2.21 9.33 -0.07; Co 5.34 6.20 -0.07; Co -0.91 6.20 -0.07"}, "layers": [{"copies": 1, "per_nm²": 0.9, "each_further_copy_eV": {"rev-vdW-DF2": 0.76, "r²SCAN+rVV10": 0.9, "optB88-vdW": 0.69, "RPBE": 1.93, "range": "1.24 eV, 116% of their mean size (0.21 eV without RPBE)", "signs": "agree"}, "in_rev-vdW-DF2": {"copies_by_their_bonds": {"N to 1 Co and 1 Si": 1}, "bonds_to_the_slab_Å": {"N–Co": "2.08", "N–Si": "1.85"}, "mean_bader_charge_e": -0.64, "work_function_eV": 4.28, "largest_move_of_a_slab_atom_Å": 0.15, "structure_Å": "C 9.87 2.34 2.49; N 8.85 1.77 1.59; C 7.76 1.22 2.41"}}, {"copies": 2, "per_nm²": 1.7, "each_further_copy_eV": {"rev-vdW-DF2": 0.78, "r²SCAN+rVV10": 0.93, "optB88-vdW": 0.71, "RPBE": 1.99, "range": "1.28 eV, 116% of their mean size (0.22 eV without RPBE)", "signs": "agree"}, "mean_of_all_copies_eV": {"rev-vdW-DF2": 0.77, "r²SCAN+rVV10": 0.91, "optB88-vdW": 0.7, "RPBE": 1.96}, "in_rev-vdW-DF2": {"copies_by_their_bonds": {"N to 1 Co and 1 Si": 2}, "bonds_to_the_slab_Å": {"N–Co": "2.09", "N–Si": "1.85"}, "to_the_nearest_other_copy_Å": "4.28", "mean_bader_charge_e": -0.66, "work_function_eV": 3.91, "largest_move_of_a_slab_atom_Å": 0.13, "structure_Å": "C 9.88 8.58 2.50; N 8.86 8.02 1.59; C 7.76 7.48 2.42; C 3.63 8.58 2.50; N 2.61 8.02 1.59; C 1.51 7.48 2.42"}}, {"copies": 3, "per_nm²": 2.6, "each_further_copy_eV": {"rev-vdW-DF2": 0.95, "r²SCAN+rVV10": 1.11, "optB88-vdW": 0.86, "RPBE": 2.29, "range": "1.43 eV, 110% of their mean size (0.25 eV without RPBE)", "signs": "agree"}, "mean_of_all_copies_eV": {"rev-vdW-DF2": 0.83, "r²SCAN+rVV10": 0.98, "optB88-vdW": 0.75, "RPBE": 2.07}, "in_rev-vdW-DF2": {"copies_by_their_bonds": {"N to 1 Co and 1 Si": 3}, "bonds_to_the_slab_Å": {"N–Co": "2.02 to 2.11", "N–Si": "1.85 to 1.90"}, "to_the_nearest_other_copy_Å": "3.46", "mean_bader_charge_e": -0.65, "work_function_eV": 3.65, "largest_move_of_a_slab_atom_Å": 0.18, "structure_Å": "C -1.43 7.67 2.49; N -2.00 6.60 1.65; C -2.35 5.47 2.52; C 6.69 5.32 2.54; N 5.68 4.83 1.59; C 4.58 4.23 2.38; C 9.84 -0.60 2.49; N 10.39 0.44 1.62; C 10.98 1.50 2.47"}}, {"copies": 4, "per_nm²": 3.4, "each_further_copy_eV": {"rev-vdW-DF2": 1.05, "r²SCAN+rVV10": 1.19, "optB88-vdW": 0.97, "RPBE": 2.5, "range": "1.53 eV, 107% of their mean size (0.22 eV without RPBE)", "signs": "agree"}, "mean_of_all_copies_eV": {"rev-vdW-DF2": 0.88, "r²SCAN+rVV10": 1.03, "optB88-vdW": 0.81, "RPBE": 2.18}, "in_rev-vdW-DF2": {"copies_by_their_bonds": {"N to 1 Co and 1 Si": 4}, "bonds_to_the_slab_Å": {"N–Co": "2.05 to 2.14", "N–Si": "1.85 to 1.89"}, "to_the_nearest_other_copy_Å": "3.30 to 3.38", "mean_bader_charge_e": -0.66, "work_function_eV": 3.45, "largest_move_of_a_slab_atom_Å": 0.17, "structure_Å": "C -1.72 7.71 2.55; N -2.10 6.60 1.65; C -2.44 5.44 2.49; C 10.04 -0.64 2.51; N 10.47 0.44 1.62; C 11.03 1.53 2.44; C 3.56 8.68 2.50; N 2.59 8.03 1.61; C 1.56 7.39 2.45; C 4.57 4.22 2.38; N 5.67 4.81 1.60; C 6.68 5.30 2.56"}}, {"copies": 5, "per_nm²": 4.3, "each_further_copy_eV": {"rev-vdW-DF2": 1.46, "r²SCAN+rVV10": 1.59, "optB88-vdW": 1.32, "RPBE": 2.94, "range": "1.62 eV, 89% of their mean size (0.27 eV without RPBE)", "signs": "agree"}, "mean_of_all_copies_eV": {"rev-vdW-DF2": 1.0, "r²SCAN+rVV10": 1.14, "optB88-vdW": 0.91, "RPBE": 2.33}, "in_rev-vdW-DF2": {"copies_by_their_bonds": {"N to 1 Co and 1 Si": 4, "N to 1 Si": 1}, "bonds_to_the_slab_Å": {"N–Co": "2.06 to 2.12", "N–Si": "1.77 to 1.89"}, "to_the_nearest_other_copy_Å": "3.21 to 3.30", "mean_bader_charge_e": -0.68, "work_function_eV": 3.36, "largest_move_of_a_slab_atom_Å": 0.23, "structure_Å": "C 9.87 8.60 2.51; N 8.82 8.08 1.62; C 7.67 7.73 2.45; C 0.47 5.50 2.48; N -0.50 4.85 1.59; C -1.52 4.22 2.42; C 3.79 0.00 2.85; N 3.15 0.94 1.96; C 2.56 2.07 2.64; C 4.43 7.85 2.51; N 4.12 6.71 1.64; C 3.78 5.57 2.50; C 7.69 4.40 2.59; N 7.18 3.40 1.64; C 6.62 2.29 2.42"}}, {"copies": 6, "per_nm²": 5.1, "each_further_copy_eV": {"rev-vdW-DF2": 2.65, "r²SCAN+rVV10": 2.72, "optB88-vdW": 2.54, "RPBE": 4.64, "range": "2.10 eV, 67% of their mean size (0.18 eV without RPBE)", "signs": "agree"}, "mean_of_all_copies_eV": {"rev-vdW-DF2": 1.27, "r²SCAN+rVV10": 1.41, "optB88-vdW": 1.18, "RPBE": 2.71}, "in_rev-vdW-DF2": {"copies_by_their_bonds": {"N to 1 Co and 1 Si": 5, "N to 1 Si": 1}, "bonds_to_the_slab_Å": {"N–Co": "2.05 to 2.14", "N–Si": "1.78 to 1.90"}, "to_the_nearest_other_copy_Å": "2.91 to 3.16", "mean_bader_charge_e": -0.68, "work_function_eV": 3.19, "largest_move_of_a_slab_atom_Å": 0.44, "structure_Å": "C 9.01 -0.45 2.41; N 9.99 0.40 1.70; C 10.54 1.40 2.62; C 8.35 7.42 2.79; N 9.28 7.86 1.75; C 10.55 8.13 2.46; C 1.43 1.75 2.44; N 2.60 1.98 1.60; C 3.63 2.57 2.44; C -1.61 4.53 2.45; N -0.48 4.91 1.62; C 0.59 5.40 2.50; C 2.37 8.27 2.67; N 3.11 7.24 1.98; C 3.80 6.34 2.88; C 7.66 4.51 2.49; N 7.22 3.44 1.61; C 6.80 2.33 2.47"}}, {"copies": 7, "per_nm²": 6.0, "each_further_copy_eV": {"rev-vdW-DF2": 3.88, "r²SCAN+rVV10": 4.08, "optB88-vdW": 3.73, "RPBE": 6.04, "range": "2.31 eV, 52% of their mean size (0.35 eV without RPBE)", "signs": "agree"}, "mean_of_all_copies_eV": {"rev-vdW-DF2": 1.65, "r²SCAN+rVV10": 1.79, "optB88-vdW": 1.55, "RPBE": 3.19}, "in_rev-vdW-DF2": {"copies_by_their_bonds": {"N to 1 Co and 1 Si": 6, "N to 1 Si": 1}, "bonds_to_the_slab_Å": {"N–Co": "1.98 to 2.22", "N–Si": "1.79 to 1.93"}, "to_the_nearest_other_copy_Å": "2.81 to 3.08", "mean_bader_charge_e": -0.68, "work_function_eV": 3.08, "largest_move_of_a_slab_atom_Å": 0.76, "structure_Å": "C 0.51 5.46 2.57; N -0.52 4.98 1.64; C -1.67 4.61 2.45; C 3.87 7.30 2.87; N 3.89 6.40 1.71; C 3.59 5.06 2.19; C 0.78 8.60 2.50; N 1.35 9.63 1.64; C 2.35 10.42 2.36; C 3.03 2.42 3.00; N 2.27 2.00 1.82; C 0.94 1.77 2.34; C 7.72 3.06 2.90; N 6.78 4.04 2.40; C 6.26 4.79 3.53; C 10.58 1.54 2.53; N 10.05 0.53 1.63; C 9.23 -0.35 2.44; C 8.10 6.84 2.43; N 9.00 7.71 1.66; C 10.06 8.15 2.57"}}, {"copies": 8, "per_nm²": 6.8, "mean_of_all_copies_eV": {"rev-vdW-DF2": 2.2, "r²SCAN+rVV10": 2.35, "optB88-vdW": 2.1, "RPBE": 3.78}, "in_rev-vdW-DF2": {"copies_by_their_bonds": {"N to 1 Co and 1 Si": 5, "N to 1 Co": 2, "N to 1 Si": 1}, "bonds_to_the_slab_Å": {"N–Co": "1.97 to 2.10", "N–Si": "1.82 to 1.87"}, "to_the_nearest_other_copy_Å": "2.75 to 2.97", "mean_bader_charge_e": -0.6, "work_function_eV": 3.23, "moment_of_the_cell_μB": 1.48, "largest_move_of_a_slab_atom_Å": 1.34, "structure_Å": "C 4.16 7.94 2.48; N 3.82 6.79 1.66; C 3.29 5.81 2.60; C 0.71 2.31 2.44; N 2.03 2.81 2.19; C 2.60 3.10 3.50; C -1.68 9.02 3.56; N -2.30 7.91 2.86; C -2.87 7.06 3.90; C 8.53 3.29 3.60; N 8.26 2.65 2.31; C 7.57 1.46 2.71; C 0.32 5.44 2.43; N -0.63 4.94 1.46; C -1.76 4.48 2.24; C 10.73 1.16 2.71; N 10.36 0.22 1.67; C 10.12 -1.02 2.38; C 7.39 5.50 1.99; N 6.17 4.93 1.44; C 5.57 4.09 2.46; C 0.81 8.21 2.16; N 1.08 9.51 1.57; C 1.46 10.38 2.67"}}], "denser_layers": "The search stopped once further copies bound over 3.5 eV more weakly than a lone one on PET-MAD. Beyond 7 in the cell further copies bind over 3.5 eV more weakly than a lone one in rev-vdW-DF2, so those rows are forced packings. A real layer may saturate well before that, or take up more by rebuilding the face further.", "whether_the_methods_agree_on_further_copies": {"margin_eV": 0.05, "on_each_member's_sign": {"agree": 7, "disagree": 0}, "on_each_pair's_order": {"agree": 20, "disagree": 0, "too_close_to_tell": 1}}, "doubts": ["Some of these results are doubtful; see the notes after them."], "notes_on_the_results": {"doubts": ["The layer of 8 has a moment, but r²SCAN+rVV10 would make the whole slab a magnet. So that method ran without spin, and its energy includes rev-vdW-DF2's change with spin, of -0.06 eV.", "With 8 in the cell, atoms of the slab move by up to 1.3 Å, which the listed structures don't show. So those energies include a lifting of atoms or a rebuilding of the face, which wasn't searched for itself. They can lie several eV a cell above the lowest, so no further copy's energy is listed between such a row and the next."]}, "run_times": ["a search for a fragment's layers with the learned potential PET-MAD (168 atoms): 3,840 s on 16 vCPUs (AMD EPYC).", "anneals by molecular dynamics, and relaxations with a learned potential, and not DFT, 8 runs (105 to 168 atoms): 55 to 136 s each on one shared H100.", "relaxations with a learned potential, and not DFT, 8 runs (105 to 168 atoms): 1 to 2 s each on one shared H100.", "rev-vdW-DF2 relaxation of a slab in our DFT code, 32 runs (96 to 168 atoms): 26 to 557 s each on 16 vCPUs (AMD EPYC, Intel Xeon).", "rev-vdW-DF2 single point on a slab in our DFT code, with a search for lower electronic states, 11 runs (96 to 168 atoms): 18 to 2,439 s each on 16 vCPUs (AMD EPYC, Intel Xeon).", "r²SCAN+rVV10 single point on a slab in our DFT code, with a search for lower electronic states, 9 runs (96 to 168 atoms): 137 to 563 s each on 16 vCPUs (AMD EPYC, Intel Xeon).", "optB88-vdW single point on a slab in our DFT code, with a search for lower electronic states, 8 runs (96 to 159 atoms): 42 to 360 s each on 16 vCPUs (AMD EPYC, Intel Xeon).", "RPBE single point on a slab in our DFT code, with a search for lower electronic states, 8 runs (96 to 159 atoms): 36 to 335 s each on 16 vCPUs (AMD EPYC, Intel Xeon).", "optB88-vdW single point on a slab in our DFT code, with a search for lower electronic states (168 atoms): 1,962 s on 32 vCPUs (Intel Xeon).", "RPBE single point on a slab in our DFT code, with a search for lower electronic states (168 atoms): 495 s on 32 vCPUs (AMD EPYC)."]}